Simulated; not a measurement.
{"formula": "ZnGeO3", "space_group": "R3c", "property": "shifts of the vibrations at Γ with pressure", "method": {"name": "harmonic modes at Γ, from force constants by perturbation theory in r²SCAN, in cells with 2% less and more volume, with the shape and atoms relaxed", "program": "The DFT code, with our own scripts for the modes and their slopes", "known_error": "In our tests on 14 insulators without moments, half of 62 measured slopes, all under 10 cm⁻¹ per GPa, were met within 0.4, and nine in ten within 1.1."}, "notes": ["A Grüneisen parameter is −d ln ν/d ln V, and a slope is that times the frequency over the bulk modulus, both at zero pressure and 0 K.", "In our tests, two codes' Grüneisen parameters differed by up to 0.15 for lines above 170 cm⁻¹, and mostly by up to 0.4 for those from 90 to 150, and none under 90 was compared. For a line near 90 cm⁻¹ that pressure softens fast, they were −5.9 and −4.4.", "Polar modes are taken at their transverse frequencies.", "The remaining notes are on the crystal's structure and ground state.", "The gap of an oxide of Zn, Cd, In or tetravalent Sn in r²SCAN is often half the real one."], "values": {"highest_mode_slope_cm-1_per_GPa": 5.8, "highest_mode_gruneisen_parameter": 1.73, "least_gruneisen_parameter_of_modes_from_50_cm-1": 0.2, "modes": [{"frequency_cm-1": 126, "symmetry": "A2", "allowed_in": "neither Raman nor infrared", "gruneisen_parameter": 1.1, "slope_cm-1_per_GPa": 0.7, "kinetic_energy_and_motion": "Zn 91%"}, {"frequency_cm-1": 145, "symmetry": "A1", "allowed_in": "Raman and infrared", "gruneisen_parameter": 0.2, "slope_cm-1_per_GPa": 0.1, "kinetic_energy_and_motion": "Zn 63%, O 23%; stretches Zn–O"}, {"frequency_cm-1": 189, "symmetry": "E", "allowed_in": "Raman and infrared", "gruneisen_parameter": 0.98, "slope_cm-1_per_GPa": 0.8, "kinetic_energy_and_motion": "Zn 73%, O 25%; stretches Zn–O"}, {"frequency_cm-1": 221, "symmetry": "E", "allowed_in": "Raman and infrared", "gruneisen_parameter": 1.1, "slope_cm-1_per_GPa": 1.1, "kinetic_energy_and_motion": "Zn 54%, Ge 27%, O 18%"}, {"frequency_cm-1": 265, "symmetry": "E", "allowed_in": "Raman and infrared", "gruneisen_parameter": 1.01, "slope_cm-1_per_GPa": 1.2, "kinetic_energy_and_motion": "O 58%, Ge 41%"}, {"frequency_cm-1": 269, "symmetry": "A1", "allowed_in": "Raman and infrared", "gruneisen_parameter": 1.63, "slope_cm-1_per_GPa": 2.0, "kinetic_energy_and_motion": "O 54%, Ge 44%"}, {"frequency_cm-1": 290, "symmetry": "E", "allowed_in": "Raman and infrared", "gruneisen_parameter": 0.76, "slope_cm-1_per_GPa": 1.0, "kinetic_energy_and_motion": "O 82%"}, {"frequency_cm-1": 333, "symmetry": "E", "allowed_in": "Raman and infrared", "gruneisen_parameter": 1.55, "slope_cm-1_per_GPa": 2.3, "kinetic_energy_and_motion": "Ge 66%, O 22%"}, {"frequency_cm-1": 345, "symmetry": "A2", "allowed_in": "neither Raman nor infrared", "gruneisen_parameter": 1.15, "slope_cm-1_per_GPa": 1.8, "kinetic_energy_and_motion": "Ge 91%"}, {"frequency_cm-1": 421, "symmetry": "E", "allowed_in": "Raman and infrared", "gruneisen_parameter": 2.67, "slope_cm-1_per_GPa": 5.0, "kinetic_energy_and_motion": "O 86%; stretches Ge–O and Zn–O"}, {"frequency_cm-1": 462, "symmetry": "A2", "allowed_in": "neither Raman nor infrared", "gruneisen_parameter": 0.78, "slope_cm-1_per_GPa": 1.6, "kinetic_energy_and_motion": "O 100%"}, {"frequency_cm-1": 483, "symmetry": "A1", "allowed_in": "Raman and infrared", "gruneisen_parameter": 1.6, "slope_cm-1_per_GPa": 3.5, "kinetic_energy_and_motion": "O 100%; stretches Zn–O"}, {"frequency_cm-1": 494, "symmetry": "E", "allowed_in": "Raman and infrared", "gruneisen_parameter": 2.5, "slope_cm-1_per_GPa": 5.5, "kinetic_energy_and_motion": "O 88%; stretches Ge–O"}, {"frequency_cm-1": 569, "symmetry": "A2", "allowed_in": "neither Raman nor infrared", "gruneisen_parameter": 1.37, "slope_cm-1_per_GPa": 3.5, "kinetic_energy_and_motion": "O 100%; stretches Zn–O"}, {"frequency_cm-1": 574, "symmetry": "E", "allowed_in": "Raman and infrared", "gruneisen_parameter": 1.47, "slope_cm-1_per_GPa": 3.8, "kinetic_energy_and_motion": "O 98%; stretches Zn–O"}, {"frequency_cm-1": 605, "symmetry": "A1", "allowed_in": "Raman and infrared", "gruneisen_parameter": 1.97, "slope_cm-1_per_GPa": 5.3, "kinetic_energy_and_motion": "O 97%; stretches Ge–O"}, {"frequency_cm-1": 693, "symmetry": "E", "allowed_in": "Raman and infrared", "gruneisen_parameter": 1.77, "slope_cm-1_per_GPa": 5.5, "kinetic_energy_and_motion": "O 98%; stretches Ge–O"}, {"frequency_cm-1": 751, "symmetry": "A2", "allowed_in": "neither Raman nor infrared", "gruneisen_parameter": 1.73, "slope_cm-1_per_GPa": 5.8, "kinetic_energy_and_motion": "O 100%; stretches Ge–O"}], "bulk_modulus_GPa": 223, "percent_change_of_axes_for_1_percent_of_volume": {"a": 0.28, "c": 0.45}}, "structure": {"cell": {"a": 5.016, "c": 13.051}, "sites": [["Zn", "6a", 0, 0, 0], ["Ge", "6a", 0, 0, 0.2238], ["O", "18b", 0.0542, 0.345, 0.2967]], "relaxed_in": "r²SCAN", "starting_structure": "a calculated one from the Open Quantum Materials Database"}, "ground_state": {"method": "r²SCAN", "program": "dft", "energy_above_hull_meV_per_atom": 81, "magnetic_order": "none"}, "notes_on_the_results": {"notes": ["A separate calculation of its harmonic spectrum, by frozen waves, found no imaginary mode at its own wavevectors.", "The remaining notes are on the crystal's structure and ground state.", "Another structure of this formula, one from the Materials Project in space group R-3, lies 65 meV per atom below the crystal."]}, "run_times": {"this_property": ["r²SCAN relaxation in a fixed cell, 5 runs (10 atoms, 432 k-points): from 7 s (2 steps) to 10 s (3 steps) on 16 vCPUs (AMD EPYC), summing to 44 s.", "r²SCAN DFPT Γ-point phonons with their ground state, 3 runs (10 atoms, 162 k-points): 16 to 18 s each on 16 vCPUs (AMD EPYC), summing to 52 s.", "Together these used 26 vCPU-minutes."]}}